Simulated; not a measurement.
{"film": "amorphous In–Ga–Zn oxide (In:Ga:Zn = 3:1:2)", "defect": "one added H", "method": "Plane-wave PAW DFT in VASP 6.6.1, with the potentials In_d, Ga_d_GW, Zn, O and H, at 450 eV, in a periodic amorphous cell of about 72 metal atoms, made self-consistent at the one k-point (¼, ¼, ¼). Each run begins with a rough one in PBEsol, which in a charged cell gives a BRMIX warning, as it starts from neutral atoms. Every run is a single point at a structure that r²SCAN relaxed in our DFT code, in a cell that a learned potential had quenched. A defect's structure is a minimum from a search about one site. It needn't be the lowest there, nor its charge the stable one. The cell has one defect for about 100 O, and a uniform background cancels any charge. Its O are matched to the perfect film's by the least movement, which also names any vacant site, and a distance from the defect is from the nearest of that site and its H. r²SCAN and LAK are meta-GGAs, and HSE06 is a screened hybrid. A shift is a core electron's binding energy, as XPS sees it, less its element's mean in the perfect cell. An initial-state shift has no hole, and is that of the depth of r²SCAN's 1s level, for the metals too. A shift with the hole comes from the cost in total energy of taking an electron from one atom's O 1s, In 3d, Ga 2p or Zn 2p shell and out of the cell, while the valence electrons relax, without spin, and the atoms and the other core electrons are held. That cost less the 1s level's depth is set against its mean over eight O, or two atoms of that metal, drawn at random from the perfect cell, and the difference is added to the initial-state shift. A defect's cell is aligned with the perfect one on the levels of the half of the atoms that lie furthest from the defect. The atoms described are any hydroxyl's O, the nearest metal to any H on metal and, where electrons are trapped, the nearby metal or pair of metals whose spheres gain most s electrons in r²SCAN. Beside an H, those must also match the metals that hold the electrons in our DFT code. If that leaves no O or no metal, the most changed one is added, which is that within 4 Å whose 1s level the defect moves most, up or down. In, Ga and Zn count as bonded to O within 2.65, 2.35 and 2.5 Å, and to H within 2.45, 2.2 and 2.25, and H to O within 1.3.", "film's_making": "The film is modelled by 7 cubic, periodic and stoichiometric cells of 168 atoms, with no surface and no hydrogen of their own. A learned potential cooled each from a melt, at 10 K/ps from 1,900 to 700 K, at no pressure. 1 more of this film's cells was dropped for beginning to crystallise. r²SCAN relaxed the cells to zero pressure, though a cube keeps a shear stress of about 1 GPa, and aged them: it put a vacancy (neutral, and +2) or a proton at each O, or a hydride beside each metal atom, relaxed, undid that and relaxed again, and kept any form that was over 0.04 eV lower with no O–O or metal–metal bond. A wider search can still find lower ones. A sputtered or ALD film isn't made so, and its structure may differ.", "known_errors": "An initial-state shift can have the wrong sign beside a defect: in our first 450 or so defects, r²SCAN's hole added 0.4 to 1.0 eV at a hydroxyl, and took 0.3 to 1.0 eV from a metal with trapped electrons, 0.2 ± 0.1 from a hydride's metal and 0.1 ± 0.2 from an O beside a vacancy. Beside a charged defect that was alone, with no free carriers, the shifts would be roughly 0.2 eV higher for each positive charge and lower for each negative one, which can be 100% of them, and that isn't added. The few drawn atoms leave the zero of the shifts with a hole unsure by about 0.04 eV, or 8% of a shift of 0.5 eV. In five defects' cells, a cutoff of 600 eV or four k-points moved r²SCAN's shifts by at most 0.01 eV, or 2% of their mean size. Between gases, such shifts were within about 5% of those of PySCF with all electrons, though each metal had only two or three gases. No larger cell was tried, and no second code has repeated a film.", "lab_check": "Against hydroxyls' measured O 1s shifts in eight crystalline hydroxides and oxyhydroxides, r²SCAN's were 14% (0.16 eV) off on average, mostly too small, which passes our bar of 25%. LAK's and HSE06's were 12% off. In amorphous InGaZnO₄, ZnGa₂O₄ and ZnAl₂O₄, seven separations of O 1s from a metal's line, less the same in that metal's own oxide, were 92% (0.23 eV) off in r²SCAN, which misses that bar, though the sources themselves scatter by 0.1 to 0.3 eV. The shifts of metal–metal bonds in GaSe and InSe had the right sign and were 33% too small, but are too few for a test. No shift at a vacancy or a hydride was checked.", "series": "XPS shifts: added H atoms in amorphous In–Ga–Zn oxide (In:Ga:Zn = 3:1:2)", "cell": {"name": "cell 4, site 103", "atoms_with_no_defect": "In36 Ga12 Zn24 O96", "side_Å": 12.93, "film's_density_g/cm³": 6.19}, "charge": "−1", "hydrogen_is": "a hydroxyl", "atoms_within_4_Å_of_the_defect_or_described_below,_by_their_numbers_in_this_cell,_xyz_in_Å": "H 168: 0.00 0.00 0.00; O 130: 0.43 0.29 -0.83; O 140: -0.95 0.70 1.50; In 35: 0.01 2.34 0.13; In 20: 0.93 -0.12 2.22; In 23: -0.67 -1.40 -1.87; O 87: 1.90 1.53 1.06; O 146: -2.24 -1.45 -0.39; In 5: 2.72 0.13 -0.51; O 103: 0.39 -2.70 -0.53; In 33: -2.86 0.57 0.44; O 120: 2.47 -1.11 1.24; O 138: -2.04 2.10 -0.86; O 85: -0.11 -1.97 2.40; In 9: -1.26 -2.79 0.96; O 89: 0.57 -0.94 -3.42; O 142: -2.01 -0.12 -3.15; O 94: 1.01 3.42 -1.56; O 126: 3.14 -1.74 -1.54; Zn 53: -2.04 0.43 3.32; In 30: 2.52 -3.03 0.36; Ga 36: 0.40 4.40 1.69", "about_this_form": ["In r²SCAN this form's highest filled level lies over the conduction edge or within 0.3 eV of it, so in a larger cell the band may take its electrons.", "Its H is bonded as at charge +1, and metals nearby trap the two further electrons. Except in Ga-rich films with no In, such forms nearly always lie over their site's form at +1 in HSE06, even with the Fermi level at the conduction edge."], "atoms": [{"line": "O 1s of atom 130", "is": "a hydroxyl's O", "neighbours_(and_how_many_O_each_metal_has)": "In at 2.27 Å (6 O), In at 2.30 Å (5 O), In at 2.32 Å (6 O); H at 0.977 Å", "from_the_defect_Å": 0.98, "in_the_perfect_film": "In at 2.10 Å (6 O), In at 2.13 Å (6 O), In at 2.14 Å (6 O), In at 2.55 Å (6 O)", "moved_from_there_Å": 0.22, "initial-state_shift_in_r²SCAN_eV": 0.83, "of_which_the_change_from_the_perfect_film_eV": 1.08, "shift_with_the_hole_eV": {"r²SCAN": 1.38, "LAK": 1.54, "HSE06": 1.37}}, {"line": "In 3d of atom 35", "is": "a metal with a share of the trapped electrons", "neighbours": "O at 2.24, 2.26, 2.29, 2.30 and 2.34 Å; nearest metal Ga at 2.61 Å", "from_the_defect_Å": 2.34, "in_the_perfect_film": "O at 2.10, 2.11, 2.20, 2.20, 2.21 and 2.38 Å; nearest metal In at 3.05 Å", "moved_from_there_Å": 0.38, "s_electrons_gained_in_r²SCAN": 0.12, "initial-state_shift_in_r²SCAN_eV": 0.29, "of_which_the_change_from_the_perfect_film_eV": 0.29, "shift_with_the_hole_eV": {"r²SCAN": -0.26, "LAK": -0.27, "HSE06": -0.36}}, {"line": "Ga 2p of atom 36", "is": "a metal with a share of the trapped electrons", "neighbours": "O at 1.86, 1.88 and 1.97 Å; nearest metal In at 2.61 Å", "from_the_defect_Å": 4.73, "in_the_perfect_film": "O at 1.81, 1.83, 1.85 and 1.88 Å; nearest metal Zn at 3.07 Å", "moved_from_there_Å": 0.33, "s_electrons_gained_in_r²SCAN": 0.09, "initial-state_shift_in_r²SCAN_eV": 0.13, "of_which_the_change_from_the_perfect_film_eV": 0.13, "shift_with_the_hole_eV": {"r²SCAN": -0.48, "LAK": -0.56, "HSE06": -0.55}}], "other_atoms_within_4_Å": {"columns": "the atom (and its neighbours), its distance from the defect in Å, its initial-state shift in r²SCAN, and the change in that from the perfect film, in eV", "rows": ["O 140 (In3Zn) 1.91 -0.18 0.09", "In 20 (5 O, was 6 O) 2.41 -0.10 0.26", "In 23 (6 O) 2.43 -0.42 0.13", "O 87 (In4) 2.66 -0.17 -0.03", "O 146 (In4) 2.70 0.30 0.18", "In 5 (6 O) 2.77 -0.09 0.01", "O 103 (In3Zn) 2.78 -0.48 0.05", "In 33 (5 O, was 6 O) 2.95 0.09 0.00", "O 120 (In4) 2.98 -0.11 0.15", "O 138 (In4) 3.05 0.44 0.08", "O 85 (In2Ga) 3.11 -0.66 -0.05", "In 9 (5 O, was 6 O) 3.21 -0.36 0.03", "O 89 (In3) 3.59 -0.74 -0.08", "O 142 (In3Ga) 3.74 -0.09 -0.06", "O 94 (In3Zn) 3.89 0.17 -0.31", "O 126 (In4) 3.91 -0.02 -0.05", "Zn 53 (4 O) 3.92 -0.17 -0.01", "In 30 (6 O) 3.95 -0.42 0.06"]}, "initial-state_shifts_in_r²SCAN_of_the_cell's_95_O_other_than_a_hydroxyl's": {"mean_change_from_the_perfect_film_of_the_11_within_4_Å_eV": 0.0, "greatest_eV": {"here": 0.99, "at_the_same_sites_in_the_perfect_film": 1.11}, "number_over_+0.8_eV": {"here": 2, "at_the_same_sites_in_the_perfect_film": 3}}, "rough_addition_to_the_shifts_beside_the_defect_if_it_were_alone,_with_no_background_or_free_carriers,_as_a_point_charge_in_the_film's_calculated_static_permittivity_eV": -0.19, "mean_seconds_for_one_hole_on_16_vCPUs,_with_the_last_two_starting_from_r²SCAN's_orbitals": {"the start in PBEsol": 238, "r²SCAN": 462, "LAK": 530, "HSE06": 2471}, "run_times": ["r²SCAN ground state, with core levels and field gradients, in VASP, 2 runs (168 to 169 atoms): 572 to 1,009 s each on 16 vCPUs (Intel Xeon).", "single points with a core hole in r²SCAN, then LAK, then HSE06, in VASP, 3 runs (169 atoms): 3,283 to 3,923 s each on 16 vCPUs (AMD EPYC, Intel Xeon).", "LAK ground state, with core levels and field gradients, in VASP (169 atoms): 528 s on 16 vCPUs (AMD EPYC).", "HSE06 ground state, with core levels and field gradients, in VASP (169 atoms): 4,063 s on 16 vCPUs (AMD EPYC)."]}